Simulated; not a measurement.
{"formula": "ZnScRhO4", "space_group": "Imma", "property": "infrared spectrum", "method": {"name": "r²SCAN, from the harmonic vibrations at Γ and the Born charges", "program": "dft", "known_error": "In our tests of r²SCAN on 200 measured infrared and Raman lines of 41 crystals, half of the frequencies were within 1.6% and nine in ten within 7%, soft ones worst, but no intensity was compared with a measurement."}, "notes": ["By symmetry, the optical modes are 5Ag + 2B1g + 4B2g + 4B3g, seen in Raman spectra alone; 8B1u + 6B2u + 6B3u, seen in infrared spectra alone; and 4Au, seen in neither.", "Only a few kinds of bond are examined in naming a mode's motion, so it may also stretch others.", "The lines are at their harmonic, transverse frequencies. Stability away from Γ wasn't calculated. Intensities are areas, averaged over directions and for a mole of the formula as it's written. A relative one has the largest as 100, and is null where symmetry forbids the line. Brackets give the direction of the field that is absorbed. Only the main shares of the kinetic energy are given.", "The remaining notes are on the crystal's structure and ground state.", "The gap of an oxide of Zn, Cd, In or tetravalent Sn in r²SCAN is often half the real one."], "structure": {"cell": {"a": 6.128, "b": 6.156, "c": 8.406}, "sites": [["Zn", "4e", 0, 0.25, 0.6168], ["Sc", "4a", 0, 0, 0], ["Rh", "4c", 0.25, 0.25, 0.25], ["O", "8h", 0, 0.0238, 0.2514], ["O", "8i", 0.2301, 0.25, 0.0042]], "relaxed_in": "r²SCAN", "starting_structure": "a calculated one from the Alexandria database"}, "values": {"infrared_active_lines": 20, "strongest_line_cm-1": 500, "its_intensity_km_per_mol": 851, "total_intensity_km_per_mol": 4718, "highest_polar_longitudinal_frequency_cm-1": 660, "lines": [{"frequency_cm-1": 124, "symmetry": "B2u (∥ b)", "relative_intensity": 0, "raman_active": false, "kinetic_energy": "Sc 43%, Zn 42%"}, {"frequency_cm-1": 127, "symmetry": "B3u (∥ a)", "relative_intensity": 7, "raman_active": false, "kinetic_energy": "Rh 50%, Zn 28%, O 19%"}, {"frequency_cm-1": 153, "symmetry": "Au", "relative_intensity": null, "raman_active": false, "kinetic_energy": "Sc 64%, Rh 20%, O 15%"}, {"frequency_cm-1": 162, "symmetry": "B3g", "relative_intensity": null, "raman_active": true, "kinetic_energy": "Zn 97%"}, {"frequency_cm-1": 163, "symmetry": "B2u (∥ b)", "relative_intensity": 3, "raman_active": false, "kinetic_energy": "Sc 64%, Rh 18%, O 16%"}, {"frequency_cm-1": 164, "symmetry": "Ag", "relative_intensity": null, "raman_active": true, "kinetic_energy": "Zn 96%"}, {"frequency_cm-1": 169, "symmetry": "B3u (∥ a)", "relative_intensity": 4, "raman_active": false, "kinetic_energy": "Rh 59%, Sc 19%, O 17%"}, {"frequency_cm-1": 170, "symmetry": "B1u (∥ c)", "relative_intensity": 7, "raman_active": false, "kinetic_energy": "Zn 67%, Rh 19%"}, {"frequency_cm-1": 195, "symmetry": "B2g", "relative_intensity": null, "raman_active": true, "kinetic_energy": "Zn 92%"}, {"frequency_cm-1": 226, "symmetry": "Au", "relative_intensity": null, "raman_active": false, "kinetic_energy": "Rh 67%, Sc 25%"}, {"frequency_cm-1": 232, "symmetry": "B1u (∥ c)", "relative_intensity": 29, "raman_active": false, "kinetic_energy": "Sc 63%, Rh 32%"}, {"frequency_cm-1": 239, "symmetry": "B2u (∥ b)", "relative_intensity": 36, "raman_active": false, "kinetic_energy": "Sc 40%, Zn 32%, Rh 19%"}, {"frequency_cm-1": 310, "symmetry": "B3u (∥ a)", "relative_intensity": 3, "raman_active": false, "kinetic_energy": "Sc 50%, Zn 39%"}, {"frequency_cm-1": 315, "symmetry": "B1u (∥ c)", "relative_intensity": 1, "raman_active": false, "kinetic_energy": "Rh 76%"}, {"frequency_cm-1": 390, "symmetry": "B1u (∥ c)", "relative_intensity": 29, "raman_active": false, "kinetic_energy": "Sc 82%"}, {"frequency_cm-1": 390, "symmetry": "B1g", "relative_intensity": null, "raman_active": true, "kinetic_energy": "O 100%"}, {"frequency_cm-1": 400, "symmetry": "B3g", "relative_intensity": null, "raman_active": true, "kinetic_energy": "O 100%"}, {"frequency_cm-1": 408, "symmetry": "B2u (∥ b)", "relative_intensity": 67, "raman_active": false, "kinetic_energy": "O 76%, Sc 24%"}, {"frequency_cm-1": 419, "symmetry": "Ag", "relative_intensity": null, "raman_active": true, "kinetic_energy": "O 99%"}, {"frequency_cm-1": 423, "symmetry": "B3u (∥ a)", "relative_intensity": 25, "raman_active": false, "kinetic_energy": "O 78%, Rh 19%", "motion": "stretches Rh–O"}, {"frequency_cm-1": 423, "symmetry": "B2u (∥ b)", "relative_intensity": 71, "raman_active": false, "kinetic_energy": "O 82%", "motion": "stretches Rh–O"}, {"frequency_cm-1": 440, "symmetry": "B1u (∥ c)", "relative_intensity": 9, "raman_active": false, "kinetic_energy": "O 93%"}, {"frequency_cm-1": 443, "symmetry": "Au", "relative_intensity": null, "raman_active": false, "kinetic_energy": "O 85%", "motion": "stretches Rh–O"}, {"frequency_cm-1": 447, "symmetry": "B2g", "relative_intensity": null, "raman_active": true, "kinetic_energy": "O 99%"}, {"frequency_cm-1": 459, "symmetry": "Au", "relative_intensity": null, "raman_active": false, "kinetic_energy": "O 91%"}, {"frequency_cm-1": 465, "symmetry": "B1u (∥ c)", "relative_intensity": 60, "raman_active": false, "kinetic_energy": "O 74%, Rh 24%", "motion": "stretches Rh–O"}, {"frequency_cm-1": 479, "symmetry": "B1g", "relative_intensity": null, "raman_active": true, "kinetic_energy": "O 100%", "motion": "stretches Rh–O"}, {"frequency_cm-1": 488, "symmetry": "B3g", "relative_intensity": null, "raman_active": true, "kinetic_energy": "O 98%", "motion": "stretches Zn–O and Rh–O"}, {"frequency_cm-1": 490, "symmetry": "Ag", "relative_intensity": null, "raman_active": true, "kinetic_energy": "O 98%", "motion": "stretches Rh–O"}, {"frequency_cm-1": 500, "symmetry": "B3u (∥ a)", "relative_intensity": 100, "raman_active": false, "kinetic_energy": "O 77%, Rh 23%", "motion": "stretches Rh–O"}, {"frequency_cm-1": 504, "symmetry": "B2g", "relative_intensity": null, "raman_active": true, "kinetic_energy": "O 96%", "motion": "stretches Rh–O"}, {"frequency_cm-1": 554, "symmetry": "B2u (∥ b)", "relative_intensity": 22, "raman_active": false, "kinetic_energy": "O 83%", "motion": "stretches Zn–O and Rh–O"}, {"frequency_cm-1": 554, "symmetry": "B3g", "relative_intensity": null, "raman_active": true, "kinetic_energy": "O 100%"}, {"frequency_cm-1": 560, "symmetry": "Ag", "relative_intensity": null, "raman_active": true, "kinetic_energy": "O 100%", "motion": "stretches Rh–O and Zn–O"}, {"frequency_cm-1": 562, "symmetry": "B1u (∥ c)", "relative_intensity": 37, "raman_active": false, "kinetic_energy": "O 83%", "motion": "stretches Zn–O and Rh–O"}, {"frequency_cm-1": 577, "symmetry": "B2g", "relative_intensity": null, "raman_active": true, "kinetic_energy": "O 97%", "motion": "stretches Zn–O and Rh–O"}, {"frequency_cm-1": 580, "symmetry": "B3u (∥ a)", "relative_intensity": 42, "raman_active": false, "kinetic_energy": "O 81%", "motion": "stretches Zn–O"}, {"frequency_cm-1": 632, "symmetry": "B1u (∥ c)", "relative_intensity": 3, "raman_active": false, "kinetic_energy": "O 87%", "motion": "stretches Zn–O"}, {"frequency_cm-1": 648, "symmetry": "Ag", "relative_intensity": null, "raman_active": true, "kinetic_energy": "O 100%", "motion": "stretches Zn–O"}]}, "ground_state": {"method": "r²SCAN", "program": "dft", "energy_above_hull_meV_per_atom": 5, "magnetic_order": "none"}, "notes_on_the_results": {"notes": ["The Born charges, as means over directions and each element's atoms, are 2.37 for Zn, 3.96 for Sc, 1.95 for Rh and −2.07 for O. A line's dipole needn't follow from the mean Born charges, since their principal values run from 2.46 to 5.80 for Sc, from 1.51 to 2.83 for Rh and from −2.40 to −1.51 for O."]}, "run_times": {"this_property": ["r²SCAN DFPT Γ-point phonons, permittivity and Born charges with their ground state (14 atoms, 5×5×5 k-mesh, further k-points of its own for the field's response): 41 s on 16 vCPUs (AMD EPYC)."]}}